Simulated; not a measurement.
{"formula": "MnCu8", "space_group": "I4/mmm", "property": "plasma frequency and Fermi velocity", "method": {"name": "r²SCAN", "program": "The DFT code and BoltzTraP2 26.3.1", "known_error": "In our tests on 28 metals, its plasma frequencies missed the measured ones by 13% in the median and were mostly too high, most of all in the magnets Fe and FeSn, at 1.7 and 2.6 times the measured."}, "notes": ["BoltzTraP2 interpolated the bands from 4316 irreducible k-points. The sums over the Fermi surface are at 300 K, without spin–orbit coupling. The plasma frequency is Drude's, unscreened. All electrons are taken to have one mean free path λ, which isn't calculated. Correlations that make electrons heavier are left out.", "These are the figures of the magnetic order that is given, and can change much with that order.", "The remaining notes are on the crystal's structure and ground state.", "r²SCAN can give a metal moments that are too large, or that the real one lacks, and can choose the wrong order."], "structure": {"cell": {"a": 7.67, "c": 3.621}, "sites": [["Mn", "2a", 0, 0, 0], ["Cu", "8h", 0.3306, 0.3306, 0], ["Cu", "8i", 0.3358, 0, 0]], "relaxed_in": "r²SCAN", "starting_structure": "a calculated one from the Alexandria database"}, "values": {"plasma_frequency_eV": 5.48, "rms_fermi_velocity_1e5_m_per_s": 5.94, "resistivity_times_mean_free_path_1e-16_ohm_m2": 10.5, "lowest_plasma_frequency_eV": 5.19, "highest_plasma_frequency_eV": 6.02, "resistivity_times_mean_free_path_along_best_axis_1e-16_ohm_m2": 9.17, "resistivity_times_mean_free_path_along_worst_axis_1e-16_ohm_m2": 11.3}, "ground_state": {"method": "r²SCAN", "program": "dft", "energy_above_hull_meV_per_atom": 20, "magnetic_order": "antiferromagnetic"}, "notes_on_the_results": {"notes": ["The plasma frequency is 5.19 eV in the ab plane and 6.02 along c, with a root mean square of 5.48. On their own k-mesh, these sums have 0.39 states per eV and atom at the Fermi level.", "The resistivity times λ is 11.3 × 10⁻¹⁶ Ω m² in the ab plane and 9.17 along c, with a harmonic mean of 10.5."]}, "run_times": {"this_property": ["r²SCAN single point with band energies, 45 runs (18 atoms, 648 k-points, spin-polarised): from 29 s (bands at 48 k-points) to 66 s (bands at 203 k-points) on 16 vCPUs (AMD EPYC), summing to 39 min.", "BoltzTraP2, band interpolation and Boltzmann transport, 5 runs (18 atoms, 20 bands): from 13 s (48 irreducible k-points) to 47 s (1,620 irreducible k-points) on 4 vCPUs (AMD EPYC), summing to 1.8 min.", "BoltzTraP2, band interpolation and Boltzmann transport (18 atoms, 20 bands, 4,316 irreducible k-points): 1.8 min on 32 vCPUs (AMD EPYC).", "Together these used 11 vCPU-hours."]}}